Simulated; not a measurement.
{"formula": "Tm6Ni2Ga", "space_group": "Immm", "property": "Bader charges", "method": {"name": "r²SCAN, with Bader's analysis of the density", "program": "our DFT code", "known_error": "In our tests on ten compounds of lanthanides with 4f in the core, our DFT code's charge on the lanthanide was 0.03 to 0.08 e higher than VASP's, and no other element's differed by more."}, "notes": ["Sites are numbered by element in the order of the structure's list, and are given only where an element's atoms differ by 0.05 e or more.", "A Bader charge is not an oxidation state: in a salt it's usually smaller, and in an alloy it also counts how the atoms share the space.", "Our own script averages the atoms' charges, and gives any maximum of the density on a bond between two like atoms of a non-metal or metalloid to those atoms.", "Electrons between the atoms, as in an electride, count as an atom's unless the density has a maximum there.", "The remaining notes are on the crystal's structure and ground state.", "Tm is calculated as trivalent, with its 4f electrons held in the core, so their moment and levels are left out. Its PAW file is pslibrary's, regenerated with an added f projector that was set by agreement with VASP."], "structure": {"cell": {"a": 9.12, "b": 9.38, "c": 9.688}, "sites": [["Tm", "8l", 0, 0.3026, 0.2354], ["Tm", "8m", 0.1943, 0, 0.1726], ["Tm", "8n", 0.2837, 0.3202, 0], ["Ni", "4g", 0, 0.151, 0], ["Ni", "4i", 0, 0, 0.3778], ["Ga", "2b", 0, 0.5, 0.5], ["Ga", "2d", 0.5, 0, 0.5]], "relaxed_in": "r²SCAN", "starting_structure": "a calculated one from the Materials Project"}, "values": {"mean_charges_e": {"Tm": 0.99, "Ni": -1.9, "Ga": -2.14}, "charges_of_unlike_sites_e": {"Tm1": 0.77, "Tm2": 1.08, "Tm3": 1.11, "Ga1": -2.28, "Ga2": -2.0}, "mean_basin_volumes_Å3": {"Tm": 20.9, "Ni": 23.8, "Ga": 34.3}}, "ground_state": {"method": "r²SCAN", "program": "our DFT code", "energy_above_hull_meV_per_atom": 0, "magnetic_order_without_4f_moments": "none"}, "run_times": {"this_property": ["Our DFT code, r²SCAN single point with Bader charges (18 atoms, 6×6×6 k-mesh): 38 s on 16 vCPUs (AMD EPYC)."]}}